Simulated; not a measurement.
{"molecule": "CH2=CF", "what": "The cross section and rate for the ionisation of 1-fluorovinyl radical by electrons, with its polarisability, in the gas", "formula": "C2H2F", "smiles": "F[C]=C", "about": "Each species is calculated as one molecule in vacuum, in its lowest form found. Molecules are chosen to fill series, and some have never been made.", "series": ["The ions of fluorovinyl radicals, in the gas"], "method": {"structure": "The lowest form found of the neutral, a doublet, from starts that the learned potential OrbMol-v2 proposed. It was relaxed in ωB97X-D3(BJ), in PySCF.", "cross_section": "The binary-encounter-Bethe (BEB) model of Kim and Rudd (Phys. Rev. A 50, 3954), a formula with no fitted constant, on the binding and kinetic energies of Hartree–Fock orbitals from PySCF 2.15.1. Those are in def2-TZVP. The level with the largest share (88%) of the orbital that ωB97X-D3(BJ)'s ion lacks is moved to ωB97M-V's vertical ionisation energy, as is any that lies above that, and the others keep Hartree–Fock's energies, which are often too deep. The rates depend strongly on those levels, so they're rougher than the peak. It's the total over all the ions that a collision gives, but leaves out excitation followed by autoionisation. Orbitals of like energies are listed together.", "on_G₀W₀'s_levels": "The same sum, on ωB97X-D3(BJ)'s orbitals in that basis, with their binding energies from PySCF's G₀W₀ (density-fitted, by analytic continuation), and with no level moved. Each estimates a band of the photoelectron spectrum, without spin–orbit coupling, though beyond about 20 eV a real band often breaks up into satellites. Levels that DFT puts deeper than 40 eV only keep DFT's energies, and are marked so. A level's make-up is Löwdin's, in the free atoms' orbitals. Each spin has levels of its own, which only roughly stand for the ion's multiplets.", "dipole_and_polarisability": "ωB97M-V without its VV10 term, in PySCF, with all electrons in x2c-TZVPPall and diffuse functions. The polarisability is the electronic part alone, from the dipole in small static fields."}, "checks_against_measurements": ["On 13 measured peak cross sections of main-group molecules (etchants, CO2 and halides of Si, Ga, Ge and Sn), BEB on Hartree–Fock's levels is off by a mean of 1.54 Å² (20.6%), and it misses the limits that were set beforehand (20% in values, 50% in their differences, and 85% of those with the right sign). Its mean signed error is -9.8%, and its largest is 3.71 Å². Its differences between related molecules are 38% off, and 10 of the 11 that are clearly not zero have the right sign. On those 13, BEB on G₀W₀'s levels is off by 22.7%, and misses the limits too. On 7 more (alcohols, oxides of nitrogen and C2H2), which are too few to judge, the two are off by 12.5% and 20.6%, or 16.1% and 19.5% with a rough value for SiMe4.", "The rates, and the cross sections away from the peak, aren't checked.", "On 240 measured photoelectron bands up to 20 eV, of 50 small closed-shell molecules with no metal (matched in order), G₀W₀ is off by a mean of 0.24 eV (1.6%) and at most 1.0 eV, which passes the limit of 3% that was set beforehand. On 58 measured first bands of closed shells, many with heavy atoms, G₀W₀ is off by a mean of 0.15 eV (1.3%) and at most 0.5 eV, which passes the limit of 3% that was set beforehand. Radicals' aren't checked.", "On 16 measured polarisabilities (of hydrides, halides, three metallocenes and OsO4), ωB97M-V is off by a mean of 0.31 Å³ (3.6%), which passes the limit of 6% that was set beforehand, as do its trends. It had no case like this one, so this counts as unchecked."], "doubts": ["Some of these results are doubtful; see the notes after them."], "vertical_ionisation_energy_eV": {"ωB97M-V": 10.37, "PBE0-D3(BJ)": 10.51, "r²SCAN-D4": 10.45, "B2GP-PLYP-D3(BJ)": 10.59, "CCSD(T)": 10.54}, "Hartree–Fock_orbitals_[binding_eV,kinetic_eV,electrons]": [[11.0, 32.7, 1], [11.2, 40.2, 1], [12.4, 50.1, 1, "moved to the ionisation energy"], [16.2, 35.8, 1], [16.5, 39.8, 1], [18.0, 45.1, 1], [18.9, 43.4, 1], [19.0, 71.9, 1], [19.1, 79.7, 1], [20.0, 78.4, 1], [20.3, 70.4, 1], [22.3, 72.7, 1], [23.1, 67.0, 1], [28.3, 45.6, 1], [29.0, 50.5, 1], [45.1, 101.0, 2], [307.2, 435.9, 4], [716.6, 1013.4, 2]], "BEB_cross_section_Å²": {"12 eV": 0.163, "15 eV": 0.592, "20 eV": 1.35, "30 eV": 2.91, "50 eV": 4.47, "70 eV": 4.97, "100 eV": 5.05, "200 eV": 4.27, "500 eV": 2.64, "1000 eV": 1.64}, "its_peak": {"eV": 89, "Å²": 5.07}, "BEB_rate_coefficient_for_Maxwellian_electrons_m³_per_s": {"kT = 2 eV": {"value": 9e-17, "with_the_methods'_highest_and_lowest_ionisation_energies": [8.5e-17, 9e-17]}, "kT = 3 eV": {"value": 7.7e-16, "with_the_methods'_highest_and_lowest_ionisation_energies": [7.4e-16, 7.7e-16]}, "kT = 5 eV": {"value": 5.2e-15, "with_the_methods'_highest_and_lowest_ionisation_energies": [5.1e-15, 5.2e-15]}, "kT = 10 eV": {"value": 2.9e-14, "with_the_methods'_highest_and_lowest_ionisation_energies": [2.9e-14, 2.9e-14]}}, "on_G₀W₀'s_levels": {"G₀W₀_levels_[binding_eV,kinetic_eV,electrons,make-up]": [[10.7, 38.6, 1, "85% C 2p"], [10.8, 52.6, 1, "57% C 2p"], [10.9, 41.2, 1, "82% C 2p"], [15.4, 46.4, 2, "43% C 2p, 27% F 2p"], [16.8, 46.7, 1, "48% C 2p, 24% F 2p"], [17.3, 60.1, 1, "50% F 2p, 33% C 2p"], [17.4, 76.5, 2, "83% F 2p"], [17.5, 42.9, 1, "51% C 2p, 21% H 1s"], [18.1, 64.4, 1, "61% F 2p, 28% C 2p"], [20.9, 72.8, 2, "58% F 2p"], [25.1, 49.1, 2, "60% C 2s"], [39.3, 101.1, 2, "78% F 2s"], [281.2, 435.5, 4, "99% C 1s", "DFT's"], [675.2, 1012.8, 2, "100% F 1s", "DFT's"]], "BEB_cross_section_Å²": {"12 eV": 0.166, "15 eV": 0.581, "20 eV": 1.5, "30 eV": 3.24, "50 eV": 4.91, "70 eV": 5.43, "100 eV": 5.5, "200 eV": 4.64, "500 eV": 2.86, "1000 eV": 1.77}, "its_peak": {"eV": 88, "Å²": 5.53}, "BEB_rate_coefficient_for_Maxwellian_electrons_m³_per_s": {"kT = 2 eV": 9.1e-17, "kT = 3 eV": 8e-16, "kT = 5 eV": 5.6e-15, "kT = 10 eV": 3.2e-14}, "agreement": "Its first level, at 10.67 eV, is 3% above ωB97M-V's vertical ionisation energy. Its peak is 9% above that on Hartree–Fock's levels, and its rate at kT = 3 eV is 4% above theirs."}, "in_ωB97M-V": {"dipole_moment_D": 1.05, "mean_polarisability_Å³": 4.09}, "atoms_in_ωB97X-D3(BJ)_Å": "F 0.000 0.000 0.000; C -1.051 -0.724 0.297; C -2.325 -0.421 0.243; H -2.642 0.565 -0.088; H -3.067 -1.154 0.528", "notes_on_the_results": {"doubts": ["In ωB97M-V, CH2=CF⁺ at the neutral's structure is a mixture of spins (⟨S²⟩ is 0.17, against 0.00 for a pure singlet), and no energy is corrected for that."]}, "run_times": ["ωB97X-D3(BJ) relaxations of a neutral species, with its vibrations, and its single points in four functionals and with spin–orbit coupling, and its ions at that structure, its Hartree–Fock orbitals and its dipole in small fields, in PySCF (5 atoms): 155 s on 4 vCPUs (AMD EPYC).", "ωB97X-D3(BJ) single points of a neutral and its cation, with the neutral's Hartree–Fock orbitals and G0W0 levels, in PySCF (5 atoms): 18 s on 4 vCPUs (AMD EPYC)."]}